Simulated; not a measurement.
{"formula": "Rh2ZrAl", "space_group": "Fm-3m", "property": "Bader charges", "method": {"name": "r²SCAN, with Bader's analysis of the density", "program": "our DFT code", "known_error": "In our tests on over 100 crystals, our DFT code's and VASP's mean charges of an element differed by 0.01 e in the median, and by about 0.3 e at most, in perchlorates, where our DFT code's match a calculation with all the electrons."}, "notes": ["A Bader charge is not an oxidation state: in a salt it's usually smaller, and in an alloy it also counts how the atoms share the space.", "Our own script averages the atoms' charges, and gives any maximum of the density on a bond between two like atoms of a non-metal or metalloid to those atoms.", "Electrons between the atoms, as in an electride, count as an atom's unless the density has a maximum there."], "caution": "The crystal's structure or ground state is in some doubt; see the notes after the results.", "structure": {"cell": {"a": 6.296}, "sites": [["Rh", "8c", 0.25, 0.25, 0.25], ["Zr", "4a", 0, 0, 0], ["Al", "4b", 0.5, 0.5, 0.5]], "relaxed_in": "r²SCAN", "starting_structure": "a calculated one from the Materials Project"}, "values": {"mean_charges_e": {"Rh": -1.59, "Zr": 1.71, "Al": 1.48}, "mean_basin_volumes_Å3": {"Rh": 21.0, "Zr": 12.1, "Al": 8.2}}, "ground_state": {"method": "r²SCAN", "program": "our DFT code", "energy_above_hull_meV_per_atom": 20, "magnetic_order": "none"}, "notes_on_the_results": {"notes": ["The remaining notes are on the crystal's structure and ground state.", "The crystal lies 20 meV per atom above another structure of this formula, one from OQMD in space group I4/mmm."]}, "run_times": {"this_property": ["Our DFT code, r²SCAN single point with Bader charges (4 atoms, 3,456 k-points): 7 s on 4 vCPUs (AMD EPYC)."]}}